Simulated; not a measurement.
{"formula": "W5RhIr4", "space_group": "P4/mmm", "property": "Bader charges", "method": {"name": "r²SCAN, with Bader's analysis of the density", "program": "our DFT code", "known_error": "In our tests on over 100 crystals, our DFT code's and VASP's mean charges of an element differed by 0.01 e in the median, and by about 0.3 e at most, in perchlorates, where our DFT code's match a calculation with all the electrons."}, "notes": ["Sites are numbered by element in the order of the structure's list, and are given only where an element's atoms differ by 0.05 e or more.", "A Bader charge is not an oxidation state: in a salt it's usually smaller, and in an alloy it also counts how the atoms share the space.", "Our own script averages the atoms' charges, and gives any maximum of the density on a bond between two like atoms of a non-metal or metalloid to those atoms.", "Electrons between the atoms, as in an electride, count as an atom's unless the density has a maximum there.", "The values leave out spin–orbit coupling."], "structure": {"cell": {"a": 2.757, "c": 19.524}, "sites": [["W", "1a", 0, 0, 0], ["W", "2g", 0, 0, 0.2003], ["W", "2g", 0, 0, 0.4004], ["Rh", "1d", 0.5, 0.5, 0.5], ["Ir", "2h", 0.5, 0.5, 0.1002], ["Ir", "2h", 0.5, 0.5, 0.3006]], "relaxed_in": "r²SCAN", "starting_structure": "a calculated one from the Alexandria database"}, "values": {"mean_charges_e": {"W": 0.87, "Rh": -0.71, "Ir": -0.91}, "charges_of_unlike_sites_e": {"W1": 0.91, "W2": 0.91, "W3": 0.81}, "mean_basin_volumes_Å3": {"W": 13.3, "Rh": 15.4, "Ir": 16.6}}, "ground_state": {"method": "r²SCAN", "program": "our DFT code", "energy_above_hull_meV_per_atom": 14, "magnetic_order": "none"}, "run_times": {"this_property": ["Our DFT code, r²SCAN single point with Bader charges (10 atoms, 676 k-points): 26 s on 4 vCPUs (AMD EPYC)."]}}